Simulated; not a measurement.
{"formula": "La4Bi2PTe", "space_group": "P2/m", "property": "optical response and colour of a metal", "method": {"name": "r²SCAN+rVV10", "program": "dft", "known_error": "In our tests on 21 metals, its reflectance near 633 nm missed the measured one by 4 percentage points in the median, but by 19 to 28 in copper, TiN and AuAl₂, and in an earlier test by 38 in VN."}, "notes": ["The spectrum is that of independent particles, without local fields or spin–orbit coupling. The free electrons' damping isn't calculated, but taken as 0.1 eV. The transitions between bands are smeared by 0.1 eV, and their lifetimes, which would smooth peaks and dips, are left out.", "A reflectance is a flat surface's at normal incidence, and the colour is that of its mirror reflection in daylight. They and ε are means over polarisations. The film is free-standing and has that mean ε, and the sunlight is AM1.5G. The sphere is far smaller than the wavelength, and a value for a range is a mean over photon energy.", "r²SCAN+rVV10 misplaces the f levels of La, so the transitions from or to them are unreliable.", "The lowest plasmon is taken as the first energy at which ε₁ rises through zero with an ε₂ under 2, or under 5 if that zero is sharp. The strongest peak of energy loss can lie far higher."], "values": {"unscreened_plasma_energy_of_free_electrons_eV": 2.97, "least_unscreened_plasma_energy_over_polarisations_eV": 2.89, "polarisation_of_plasmon_and_onset": "none, as they are those of the mean ε", "lowest_plasmon_eV": 0.82, "interband_onset_eV": null, "width_of_clear_window_above_plasmon_eV": 0.01, "reflectance_percent": {"450 nm": 37, "550 nm": 35, "633 nm": 32, "650 nm": 32}, "permittivity_at_633_nm": {"ε1": 9.1, "ε2": 7.2}, "interband_ε2": {"0.5 eV": 2.5, "0.75 eV": 0.91, "1 eV": 1.6, "1.25 eV": 4.3, "1.5 eV": 7.0, "2 eV": 7.1, "3 eV": 10, "5 eV": 8.8}, "colour_CIELAB": {"L*": 66, "a*": -2, "b*": -3, "C*": 4}, "sunlight_absorbed_by_an_opaque_piece_percent": 65, "daylight_through_a_10_nm_film_percent": 42, "width_of_hyperbolic_range_eV": 0.0, "absorption_of_a_small_sphere_in_water_um2_per_um3": {"400 to 700 nm": 10, "700 to 1350 nm": 4.2}, "mean_interband_ε2_from_800_to_2500_nm": 3.0}, "structure": {"cell": {"a": 7.866, "b": 4.542, "c": 7.911, "beta": 109.33}, "sites": [["La", "2m", 0.2669, 0, 0.7684], ["La", "2n", 0.2586, 0.5, 0.2383], ["Bi", "1a", 0, 0, 0], ["Bi", "1f", 0, 0.5, 0.5], ["P", "1e", 0.5, 0.5, 0], ["Te", "1g", 0.5, 0, 0.5]], "relaxed_in": "r²SCAN+rVV10", "starting_structure": "a calculated one from the Alexandria database"}, "ground_state": {"method": "r²SCAN+rVV10", "program": "dft", "energy_above_hull_meV_per_atom": 51, "magnetic_order": "none"}, "notes_on_the_results": {"notes": ["The free electrons' plasma energy is 2.97 eV (3.0 at 54° from a, 3.0 along b and 2.9 at 34° from c). With the transitions between bands, the lowest plasmon lies at 0.82 eV, where the mean ε₁ rises through zero and ε₂, with the free electrons' part, is 2.6. With such a loss a zero counts only if its width is under a fifth of its energy, and this one's width is 0.13 eV, which depends on the assumed damping.", "Up to 8 eV, the mean ε₂ of the transitions between bands has a local peak of 11 at 3.6 eV. It is already over 1 at 0.3 eV, the lowest energy that is looked at, so no onset is given. It stays under 1 from the plasmon up to 0.82 eV, which is a clear window of 0.01 eV, less than the transitions are smeared by.", "At 633 nm, depending on the polarisation, the reflectance runs from 30 to 36%, a contrast of 6 points.", "Between 0.5 and 5 eV, a small sphere of it in water absorbs with its most prominent peak at 0.75 eV, where its cross-section for each volume is 26 μm² per μm³ and ε is −3.2 + 2.5i for the polarisation that absorbs most. By 5 eV that cross-section has risen further, to 46. The sphere's plasmon needs ε₁ near −3.5 and a small ε₂.", "From 5.31 eV to 5.64 eV, ε₁ is negative for one polarisation and positive for another. But to count as hyperbolic it has to be larger in size than ε₂ in both, and no such range is 0.05 eV wide. Within that stretch it comes nearest at 5.50 eV, where ε is −0.60 + 8.7i perpendicular to the ab plane and 0.58 + 8.5i along b."]}, "run_times": {"this_property": ["r²SCAN+rVV10 single point with independent-particle optics (8 atoms, 240 k-points, 120-point k-mesh for the optics, 169 bands, k·p interpolation between the k-points): 61 s on 16 vCPUs (AMD EPYC)."]}}